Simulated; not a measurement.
{"formula": "HfPdSn", "space_group": "F-43m", "property": "formation and cohesive energy", "units": {"formation energy": "eV per atom", "cohesive energy": "eV per atom"}, "notes": ["The measured volume is a single paper's, mostly at room temperature, and other papers' can differ from it by 1 or 2%.", "These energies are for 0 K, without zero-point motion, and without spin–orbit coupling unless their method names it.", "The starting structure is a measured one from the Crystallography Open Database, with 3 atoms in the primitive cell.", "A method without structure_from relaxed the crystal itself. Its time sums all of its runs on this crystal, with any search of magnetic orders. A method with structure_from starts from that ground state, whose runs its time leaves out, and so does one with relaxed_again_from, which then relaxes the crystal by its own method. Runs on elements and free atoms, which many crystals share, are mostly left out too. Machines differ, so like runs' times can differ severalfold. K-points are counted before symmetry."], "notes_on_several_methods": [{"methods": ["r²SCAN in our DFT code", "r²SCAN in VASP 6.6.1", "r²SCAN+rVV10", "r²SCAN+rVV10, corrected for spin–orbit coupling", "r²SCAN, corrected for spin–orbit coupling"], "note": "In tests, the formation energies of hafnium's oxides and nitrides differed by up to 0.07 eV per atom between programs that used the same functional."}], "calculated": {"learned potentials": [{"method": "MACE-MPA-0 (a learned potential that was trained on PBE), at its own relaxed structure and not DFT's", "program": "UPET 0.3.1; MACE 0.3.16; ASE 3.30", "values": {"formation energy": -0.711}, "vCPU_hours": 0.56, "longest_run": "The learned potentials MACE-MPA-0, PET-MAD, PET-OMat and PET-OMATPES, relaxation in each (2 atoms): 31 s on 4 vCPUs (AMD EPYC)", "time_is_shared_with": ["PET-MAD", "PET-OMATPES", "PET-OMat"]}, {"method": "PET-MAD (a learned potential that was trained on r²SCAN), at its own relaxed structure and not DFT's", "program": "UPET 0.3.1; MACE 0.3.16; ASE 3.30", "values": {"formation energy": -0.768}, "vCPU_hours": 0.56, "longest_run": "The learned potentials MACE-MPA-0, PET-MAD, PET-OMat and PET-OMATPES, relaxation in each (2 atoms): 31 s on 4 vCPUs (AMD EPYC)", "time_is_shared_with": ["PET-OMATPES", "PET-OMat", "MACE-MPA-0"]}, {"method": "PET-OMat (a learned potential that was trained on PBE), at its own relaxed structure and not DFT's", "program": "UPET 0.3.1; MACE 0.3.16; ASE 3.30", "values": {"formation energy": -0.718}, "vCPU_hours": 0.56, "longest_run": "The learned potentials MACE-MPA-0, PET-MAD, PET-OMat and PET-OMATPES, relaxation in each (2 atoms): 31 s on 4 vCPUs (AMD EPYC)", "time_is_shared_with": ["PET-MAD", "PET-OMATPES", "MACE-MPA-0"]}, {"method": "PET-OMATPES (a learned potential that was trained on r²SCAN), at its own relaxed structure and not DFT's", "program": "UPET 0.3.1; MACE 0.3.16; ASE 3.30", "values": {"formation energy": -0.777}, "vCPU_hours": 0.56, "longest_run": "The learned potentials MACE-MPA-0, PET-MAD, PET-OMat and PET-OMATPES, relaxation in each (2 atoms): 31 s on 4 vCPUs (AMD EPYC)", "time_is_shared_with": ["PET-MAD", "PET-OMat", "MACE-MPA-0"]}], "the local density approximation": [{"method": "LDA", "program": "our DFT code", "notes": ["Its PAW files were made for PBE, and in tests two programs' LDA formation energies typically differed by 0.01 eV per atom, and by 0.02 in oxides."], "values": {"formation energy": -0.779}, "volume_above_measured_percent": -3.3, "vCPU_hours": 0.021, "longest_run": "Our DFT code, LDA relaxation (3 atoms, 7×7×7 k-mesh, 4 steps): 3 s on 4 vCPUs (AMD EPYC)"}], "GGAs": [{"method": "AM05", "program": "VASP 6.6.1", "values": {"formation energy": -0.745}, "volume_above_measured_percent": -1.1}, {"method": "BLYP", "program": "our DFT code", "values": {"formation energy": -0.641}, "volume_above_measured_percent": 7.8, "vCPU_hours": 0.018, "longest_run": "Our DFT code, BLYP single point with band energies (3 atoms, 7×7×7 k-mesh, bands at 72 k-points): 4 s on 4 vCPUs (AMD EPYC)", "notes_on_the_results": {"notes": ["Its formation energy is from hcp Hf (space group P6_3/mmc), fcc Pd (space group Fm-3m, ferromagnetic in BLYP, unlike the real metal) and grey Sn (space group Fd-3m)."]}}, {"method": "PBE", "program": "VASP 6.6.1", "values": {"formation energy": -0.706}, "volume_above_measured_percent": 2.9, "notes_on_the_results": {"notes": ["Its formation energy is from hcp Hf (space group P6_3/mmc), fcc Pd (space group Fm-3m, ferromagnetic in PBE, unlike the real metal) and grey Sn (space group Fd-3m)."]}}, {"method": "PBE", "program": "our DFT code", "values": {"formation energy": -0.701}, "volume_above_measured_percent": 3.2, "vCPU_hours": 0.02, "longest_run": "Our DFT code, PBE single point (3 atoms, 5×5×5 k-mesh, spin-polarised): 3 s on 4 vCPUs (AMD EPYC)"}, {"method": "PBEsol", "program": "our DFT code", "values": {"formation energy": -0.752}, "volume_above_measured_percent": -0.7, "vCPU_hours": 0.023, "longest_run": "Our DFT code, PBEsol single point (3 atoms, 5×5×5 k-mesh, spin-polarised): 3 s on 4 vCPUs (AMD EPYC)"}, {"method": "PBEsol", "program": "VASP 6.6.1", "values": {"formation energy": -0.759}, "volume_above_measured_percent": -1.0, "notes_on_the_results": {"notes": ["Its formation energy is from hcp Hf (space group P6_3/mmc), fcc Pd (space group Fm-3m, ferromagnetic in PBEsol, unlike the real metal) and white Sn (space group I4_1/amd; PBEsol puts this form 30 meV per atom lower than grey Sn)."]}}, {"method": "revPBE", "program": "our DFT code", "values": {"formation energy": -0.677}, "volume_above_measured_percent": 4.9, "vCPU_hours": 0.026, "longest_run": "Our DFT code, revPBE relaxation (3 atoms, 7×7×7 k-mesh, 4 steps): 4 s on 4 vCPUs (AMD EPYC)", "notes_on_the_results": {"notes": ["Its formation energy is from hcp Hf (space group P6_3/mmc), fcc Pd (space group Fm-3m, ferromagnetic in revPBE, unlike the real metal) and grey Sn (space group Fd-3m)."]}}, {"method": "RPBE", "program": "our DFT code", "values": {"formation energy": -0.667}, "volume_above_measured_percent": 5.5, "vCPU_hours": 0.023, "longest_run": "Our DFT code, RPBE single point with band energies (3 atoms, 7×7×7 k-mesh, bands at 72 k-points): 4 s on 4 vCPUs (AMD EPYC)", "notes_on_the_results": {"notes": ["Its formation energy is from hcp Hf (space group P6_3/mmc), fcc Pd (space group Fm-3m, ferromagnetic in RPBE, unlike the real metal) and grey Sn (space group Fd-3m)."]}}], "GGAs with dispersion forces": [{"method": "BEEF-vdW", "program": "VASP 6.6.1", "values": {"formation energy": -0.605}, "volume_above_measured_percent": 4.3, "notes_on_the_results": {"notes": ["Its formation energy is from hcp Hf (space group P6_3/mmc), fcc Pd (space group Fm-3m, ferromagnetic in BEEF-vdW, unlike the real metal) and grey Sn (space group Fd-3m)."]}}, {"method": "optB86b-vdW", "program": "VASP 6.6.1", "values": {"formation energy": -0.714}, "volume_above_measured_percent": 0.6, "notes_on_the_results": {"notes": ["Its formation energy is from hcp Hf (space group P6_3/mmc), fcc Pd (space group Fm-3m, ferromagnetic in optB86b-vdW, unlike the real metal) and white Sn (space group I4_1/amd; optB86b-vdW puts this form 23 meV per atom lower than grey Sn)."]}}, {"method": "optB88-vdW", "program": "VASP 6.6.1", "values": {"formation energy": -0.703}, "volume_above_measured_percent": 2.3, "notes_on_the_results": {"notes": ["Its formation energy is from hcp Hf (space group P6_3/mmc), fcc Pd (space group Fm-3m, ferromagnetic in optB88-vdW, unlike the real metal) and grey Sn (space group Fd-3m)."]}}, {"method": "PBE+D3", "program": "our DFT code", "values": {"formation energy": -0.698}, "volume_above_measured_percent": 0.2, "vCPU_hours": 0.024, "longest_run": "Our DFT code, PBE+D3 single point with band energies (3 atoms, 7×7×7 k-mesh, bands at 11 k-points): 4 s on 4 vCPUs (AMD EPYC)"}, {"method": "rev-vdW-DF2", "program": "VASP 6.6.1", "values": {"formation energy": -0.717}, "volume_above_measured_percent": 1.0, "notes_on_the_results": {"notes": ["Its formation energy is from hcp Hf (space group P6_3/mmc), fcc Pd (space group Fm-3m, ferromagnetic in rev-vdW-DF2, unlike the real metal) and grey Sn (space group Fd-3m)."]}}, {"method": "revPBE+D3", "program": "our DFT code", "values": {"formation energy": -0.665}, "volume_above_measured_percent": -0.9, "vCPU_hours": 0.024, "longest_run": "Our DFT code, revPBE+D3 single point (3 atoms, 5×5×5 k-mesh, spin-polarised): 3 s on 4 vCPUs (AMD EPYC)"}, {"method": "rVV10", "program": "VASP 6.6.1", "values": {"formation energy": -0.63}, "volume_above_measured_percent": 5.2, "notes_on_the_results": {"notes": ["Its formation energy is from hcp Hf (space group P6_3/mmc), fcc Pd (space group Fm-3m, ferromagnetic in rVV10, unlike the real metal) and grey Sn (space group Fd-3m)."]}}, {"method": "vdW-DF-cx", "program": "VASP 6.6.1", "values": {"formation energy": -0.724}, "volume_above_measured_percent": -0.7}, {"method": "vdW-DF2", "program": "VASP 6.6.1", "values": {"formation energy": -0.537}, "volume_above_measured_percent": 10.8, "notes_on_the_results": {"notes": ["Its formation energy is from hcp Hf (space group P6_3/mmc), fcc Pd (space group Fm-3m, ferromagnetic in vdW-DF2, unlike the real metal) and grey Sn (space group Fd-3m)."]}}, {"method": "vdW-DF3-opt2", "program": "VASP 6.6.1", "values": {"formation energy": -0.717}, "volume_above_measured_percent": 0.7, "notes_on_the_results": {"notes": ["Its formation energy is from hcp Hf (space group P6_3/mmc), fcc Pd (space group Fm-3m, ferromagnetic in vdW-DF3-opt2, unlike the real metal) and white Sn (space group I4_1/amd; vdW-DF3-opt2 puts this form 13 meV per atom lower than grey Sn)."]}}, {"method": "BEEF-vdW, with its ensemble's spread", "program": "VASP 6.6.1", "relaxed_again_from": "r²SCAN", "uncertainty_of_the_calculation": {"formation energy": 0.17}, "values": {"formation energy": -0.605}}], "meta-GGAs": [{"method": "LAK", "program": "VASP 6.6.1", "values": {"formation energy": -0.588}, "volume_above_measured_percent": 5.7, "notes_on_the_results": {"notes": ["Its formation energy is from hcp Hf (space group P6_3/mmc), fcc Pd (space group Fm-3m, ferromagnetic in LAK, unlike the real metal) and grey Sn (space group Fd-3m)."]}}, {"method": "MS2", "program": "VASP 6.6.1", "values": {"formation energy": -0.758}, "volume_above_measured_percent": -0.8, "notes_on_the_results": {"notes": ["Its formation energy is from hcp Hf (space group P6_3/mmc), fcc Pd (space group Fm-3m, ferromagnetic in MS2, unlike the real metal) and white Sn (space group I4_1/amd; MS2 puts this form 43 meV per atom lower than grey Sn)."]}}, {"method": "OFR2", "program": "VASP 6.6.1", "notes": ["In our tests this functional took one or more elements, which it isn't run on, to energies that seem too low by over 0.1 eV per atom. A compound could do the same."], "values": {"formation energy": -0.763}, "volume_above_measured_percent": -0.6, "notes_on_the_results": {"notes": ["Its formation energy is from hcp Hf (space group P6_3/mmc), fcc Pd (space group Fm-3m, ferromagnetic in OFR2, unlike the real metal) and grey Sn (space group Fd-3m)."]}}, {"method": "r²SCAN", "program": "our DFT code", "values": {"formation energy": -0.774, "cohesive energy": 5.35}, "volume_above_measured_percent": 1.2, "vCPU_hours": 0.026, "longest_run": "Our DFT code, r²SCAN relaxation (3 atoms, 7×7×7 k-mesh, 4 steps): 4 s on 4 vCPUs (AMD EPYC)"}, {"method": "r²SCAN", "program": "VASP 6.6.1", "values": {"formation energy": -0.78, "cohesive energy": 5.36}, "volume_above_measured_percent": 0.9}, {"method": "r²SCAN", "program": "ABINIT 10.8.3", "values": {"formation energy": -0.766}, "volume_above_measured_percent": 1.2}, {"method": "r²SCAN+D3", "program": "our DFT code", "values": {"formation energy": -0.781}, "volume_above_measured_percent": -0.1, "vCPU_hours": 0.021, "longest_run": "Our DFT code, r²SCAN+D3 single point with band energies (3 atoms, 7×7×7 k-mesh, bands at 73 k-points): 4 s on 4 vCPUs (AMD EPYC)", "notes_on_the_results": {"notes": ["Its formation energy is from hcp Hf (space group P6_3/mmc), fcc Pd (space group Fm-3m, ferromagnetic in r²SCAN+D3, unlike the real metal; the moments lower it by about 10 meV per atom) and grey Sn (space group Fd-3m)."]}}, {"method": "r²SCAN+D4", "program": "our DFT code", "values": {"formation energy": -0.779}, "volume_above_measured_percent": 0.6, "vCPU_hours": 0.02, "longest_run": "Our DFT code, r²SCAN+D4 relaxation (3 atoms, 7×7×7 k-mesh, 4 steps): 4 s on 4 vCPUs (AMD EPYC)", "notes_on_the_results": {"notes": ["Its formation energy is from hcp Hf (space group P6_3/mmc), fcc Pd (space group Fm-3m, ferromagnetic in r²SCAN+D4, unlike the real metal; the moments lower it by about 10 meV per atom) and grey Sn (space group Fd-3m)."]}}, {"method": "r²SCAN+rVV10", "program": "our DFT code", "values": {"formation energy": -0.786, "cohesive energy": 5.65}, "volume_above_measured_percent": 0.1, "vCPU_hours": 0.029, "longest_run": "Our DFT code, r²SCAN+rVV10 relaxation (3 atoms, 7×7×7 k-mesh, 4 steps): 4 s on 4 vCPUs (AMD EPYC)", "notes_on_the_results": {"notes": ["Its formation energy is from hcp Hf (space group P6_3/mmc), fcc Pd (space group Fm-3m, ferromagnetic in r²SCAN+rVV10, unlike the real metal; the moments lower it by about 10 meV per atom) and grey Sn (space group Fd-3m)."]}}, {"method": "SCAN", "program": "VASP 6.6.1", "values": {"formation energy": -0.874}, "volume_above_measured_percent": -0.9, "notes_on_the_results": {"notes": ["Its formation energy is from hcp Hf (space group P6_3/mmc), fcc Pd (space group Fm-3m, ferromagnetic in SCAN, unlike the real metal) and grey Sn (space group Fd-3m)."]}}, {"method": "r²SCAN+rVV10, corrected for spin–orbit coupling", "program": "our DFT code", "structure_from": "r²SCAN+rVV10", "spin_orbit_shift_from": {"formation energy": "r²SCAN+rVV10+SOC in our DFT code"}, "values": {"formation energy": -0.784}, "vCPU_hours": 0.0067, "longest_run": "Our DFT code, r²SCAN+rVV10+SOC single point with band energies (3 atoms, 6×6×6 k-mesh, bands at 9 k-points): 6 s on 4 vCPUs (AMD EPYC)", "notes_on_the_results": {"notes": ["Its formation energy is from hcp Hf (space group P6_3/mmc), fcc Pd (space group Fm-3m, ferromagnetic in r²SCAN+rVV10, unlike the real metal; the moments lower it by about 10 meV per atom) and grey Sn (space group Fd-3m)."]}}, {"method": "r²SCAN, corrected for spin–orbit coupling", "program": "our DFT code", "structure_from": "r²SCAN", "spin_orbit_shift_from": {"formation energy": "r²SCAN+SOC in our DFT code"}, "values": {"formation energy": -0.772}, "vCPU_hours": 0.0056, "longest_run": "Our DFT code, r²SCAN+SOC single point with band energies (3 atoms, 6×6×6 k-mesh, bands at 9 k-points): 5 s on 4 vCPUs (AMD EPYC)"}], "hybrid functionals": [{"method": "B3LYP", "program": "our DFT code", "values": {"formation energy": -0.797}, "volume_above_measured_percent": 4.6, "vCPU_hours": 0.33, "longest_run": "Our DFT code, B3LYP single point (3 atoms, 5×5×5 k-mesh, spin-polarised): 23 s on 16 vCPUs (Intel Xeon)", "notes_on_the_results": {"notes": ["Its formation energy is from hcp Hf (space group P6_3/mmc), fcc Pd (space group Fm-3m, ferromagnetic in the lowest state that our search found in B3LYP, unlike the real metal) and grey Sn (space group Fd-3m)."]}}, {"method": "HSE06", "program": "our DFT code", "values": {"formation energy": -0.865}, "volume_above_measured_percent": 0.9, "vCPU_hours": 0.34, "longest_run": "Our DFT code, HSE06 single point (3 atoms, 5×5×5 k-mesh, spin-polarised): 25 s on 16 vCPUs (Intel Xeon)", "notes_on_the_results": {"notes": ["Its formation energy is from hcp Hf (space group P6_3/mmc), fcc Pd (space group Fm-3m, ferromagnetic in the lowest state that our search found in HSE06, unlike the real metal; the moments lower it by about 50 meV per atom) and grey Sn (space group Fd-3m)."]}}, {"method": "HSE06", "program": "VASP 6.6.1", "values": {"formation energy": -0.855}, "volume_above_measured_percent": 0.3, "notes_on_the_results": {"notes": ["Its formation energy is from hcp Hf (space group P6_3/mmc), fcc Pd (space group Fm-3m, ferromagnetic in the lowest state that our search found in HSE06, unlike the real metal; the moments lower it by about 50 meV per atom) and grey Sn (space group Fd-3m)."]}}, {"method": "HSE06+D3", "program": "our DFT code", "values": {"formation energy": -0.897}, "volume_above_measured_percent": -3.1, "vCPU_hours": 0.32, "longest_run": "Our DFT code, HSE06+D3 single point (3 atoms, 5×5×5 k-mesh, spin-polarised): 19 s on 16 vCPUs (Intel Xeon)", "notes_on_the_results": {"notes": ["Its formation energy is from hcp Hf (space group P6_3/mmc), fcc Pd (space group Fm-3m, ferromagnetic in the lowest state that our search found in HSE06+D3, unlike the real metal; the moments lower it by about 50 meV per atom) and grey Sn (space group Fd-3m)."]}}, {"method": "HSEsol", "program": "our DFT code", "values": {"formation energy": -0.904}, "volume_above_measured_percent": -1.6, "vCPU_hours": 0.37, "longest_run": "Our DFT code, HSEsol relaxation (3 atoms, 5×5×5 k-mesh, 5 steps): 27 s on 16 vCPUs (AMD EPYC)", "notes_on_the_results": {"notes": ["Its formation energy is from hcp Hf (space group P6_3/mmc), fcc Pd (space group Fm-3m, ferromagnetic in the lowest state that our search found in HSEsol, unlike the real metal) and grey Sn (space group Fd-3m)."]}}, {"method": "PBE0", "program": "our DFT code", "values": {"formation energy": -0.885}, "volume_above_measured_percent": 0.9, "vCPU_hours": 0.29, "longest_run": "Our DFT code, PBE0 single point (3 atoms, 5×5×5 k-mesh, spin-polarised): 22 s on 16 vCPUs (AMD EPYC)", "notes_on_the_results": {"notes": ["Its formation energy is from hcp Hf (space group P6_3/mmc), fcc Pd (space group Fm-3m, ferromagnetic in the lowest state that our search found in PBE0, unlike the real metal) and grey Sn (space group Fd-3m)."]}}, {"method": "r²SCAN0", "program": "our DFT code", "values": {"formation energy": -0.94}, "volume_above_measured_percent": -0.1, "vCPU_hours": 0.35, "longest_run": "Our DFT code, r²SCAN0 single point (3 atoms, 5×5×5 k-mesh, spin-polarised): 32 s on 16 vCPUs (AMD EPYC)", "notes_on_the_results": {"notes": ["Its formation energy is from hcp Hf (space group P6_3/mmc), fcc Pd (space group Fm-3m, ferromagnetic in the lowest state that our search found in r²SCAN0, unlike the real metal) and grey Sn (space group Fd-3m)."]}}, {"method": "r²SCANh", "program": "our DFT code", "values": {"formation energy": -0.843}, "volume_above_measured_percent": 0.6, "vCPU_hours": 0.27, "longest_run": "Our DFT code, r²SCANh single point (3 atoms, 5×5×5 k-mesh, spin-polarised): 15 s on 16 vCPUs (AMD EPYC)", "notes_on_the_results": {"notes": ["Its formation energy is from hcp Hf (space group P6_3/mmc), fcc Pd (space group Fm-3m, ferromagnetic in the lowest state that our search found in r²SCANh, unlike the real metal) and grey Sn (space group Fd-3m)."]}}, {"method": "HSE06, corrected for spin–orbit coupling", "program": "our DFT code", "structure_from": "HSE06", "spin_orbit_shift_from": {"formation energy": "r²SCAN+SOC in our DFT code"}, "values": {"formation energy": -0.863}, "vCPU_hours": 0.063, "longest_run": "Our DFT code, HSE06+SOC single point (3 atoms, 4×4×4 k-mesh): 13 s on 16 vCPUs (AMD EPYC)", "notes_on_the_results": {"notes": ["Its formation energy is from hcp Hf (space group P6_3/mmc), fcc Pd (space group Fm-3m, ferromagnetic in the lowest state that our search found in HSE06, unlike the real metal; the moments lower it by about 50 meV per atom) and grey Sn (space group Fd-3m)."]}}], "the RPA": [{"method": "RPA", "program": "VASP 6.6.1", "structure_from": "r²SCAN", "qualified_as": {"formation energy": "from white Sn"}, "uncertainty_of_the_calculation": {"formation energy": 0.03, "cohesive energy": 0.11}, "notes": ["The RPA's orbitals, r²SCAN's and not PBEsol's, were chosen here partly because they matched measured energies and volumes slightly better, in tests that may have included this crystal."], "values": {"formation energy": -0.81, "cohesive energy": 5.21}}]}, "without_a_value": [{"methods": ["revTPSS in VASP"], "why": "Our set-up doesn't run it."}, {"methods": ["r²SCAN-L in VASP"], "why": "Our set-up doesn't run it."}, {"methods": ["AFQMC on cohesion, on r²SCAN in our DFT code"], "why": "Our set-up doesn't run it: This set-up of AFQMC has no energy for a free atom of Pd."}, {"methods": ["diffusion Monte Carlo on cohesion, on r²SCAN in our DFT code"], "why": "Our set-up doesn't run it: This tool has no energy for a free atom of Hf."}], "notes_on_the_results": {"notes_on_several_methods": [{"methods": ["r²SCAN", "r²SCAN, corrected for spin–orbit coupling"], "note": "Its formation energy is from hcp Hf (space group P6_3/mmc), fcc Pd (space group Fm-3m, ferromagnetic in r²SCAN, unlike the real metal; the moments lower it by about 10 meV per atom) and grey Sn (space group Fd-3m)."}]}}